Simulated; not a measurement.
{"formula": "RbPuSn2F8", "space_group": "P2/m", "property": "electric field gradients and quadrupole couplings", "method": {"name": "r²SCAN+rVV10", "program": "dft", "known_error": "In our tests on 74 crystals, none a known magnet or with a U, 83 quadrupole couplings lay typically 10% from the measured ones, but small ones can be far off, and in four salts with nearly degenerate d orbitals Fe's Mössbauer splittings were mostly 1.6 to 3 times too large."}, "notes": ["The gradients are for atoms at rest. Vzz is the tensor's principal value of largest size. A coupling is the size of eQVzz/h, for the isotope's tabulated quadrupole moment Q (Stone, IAEA, INDC(NDS)-0833, 2021). A site's number counts its element's sites in the structure's order.", "Spin–orbit coupling is left out, which can move the gradients at and beside Pu and Sn. In our tests it moved some heavy elements' by next to nothing, and Bi's in Bi₂Se₃ by over half.", "The gradients are those of the magnetic state, whose order, uneven filling of the orbitals or slight distortion can give a site a gradient or an asymmetry that the structure's symmetry forbids. Where it makes a site's atoms differ, the largest is given. An NQR line leaves out the hyperfine field of that order, which would split it.", "The remaining notes are on the crystal's structure and ground state.", "A partly filled 5f shell has several states in r²SCAN, and a calculation can end in one that is up to 0.1 eV per atom above the lowest, with another gap and another ranking of the magnetic orders.", "r²SCAN puts the filled 5f levels of plutonium too high and the empty ones too low, so the real gap may be much wider than r²SCAN's, as it was by 1.5 to 2 eV in our tests of three dioxides.", "With spin–orbit coupling a gap in r²SCAN+rVV10 is usually too narrow, so it needn't be nearer the real one than the gap without.", "r²SCAN+rVV10 can choose the wrong magnetic order, or give one to a crystal that really has none."], "caution": "The crystal's structure or ground state is in some doubt; see the notes after the results.", "values": {"sites": {"Rb": {"Vzz_1e21_V_per_m2": -4.05, "asymmetry": 0.07, "Vzz_axis": "at 38° to its shortest bond (to F)", "isotope": "87Rb", "quadrupole_coupling_size_MHz": 13.1, "highest_NQR_line_MHz": 6.53}, "Pu": {"Vzz_1e21_V_per_m2": null}, "Sn": {"Vzz_1e21_V_per_m2": -20.7, "asymmetry": 0.01}, "F1": {"Vzz_1e21_V_per_m2": 2.43, "asymmetry": 0.12}, "F2": {"Vzz_1e21_V_per_m2": -3.92, "asymmetry": 0.47}, "F3": {"Vzz_1e21_V_per_m2": -2.64, "asymmetry": 0.77}, "F4": {"Vzz_1e21_V_per_m2": 7.36, "asymmetry": 0.12}}}, "structure": {"cell": {"a": 6.319, "b": 4.245, "c": 7.691, "beta": 93.13}, "sites": [["Rb", "1a", 0, 0, 0], ["Pu", "1c", 0, 0, 0.5], ["Sn", "2n", 0.4531, 0.5, 0.748], ["F", "2m", 0.2464, 0, 0.3057], ["F", "2m", 0.2986, 0, 0.7293], ["F", "2n", 0.1076, 0.5, 0.6396], ["F", "2n", 0.2972, 0.5, 0.9803]], "relaxed_in": "r²SCAN+rVV10", "starting_structure": "a calculated one from the Alexandria database"}, "ground_state": {"method": "r²SCAN+rVV10", "program": "dft", "energy_above_hull_meV_per_atom": 81, "magnetic_order": "ferromagnetic", "kind_of_order_is_decided_in_this_method": false}, "notes_on_the_results": {"notes": ["In 10²¹ V/m², Vzz comes out as −41.1 (asymmetry 0.36) at Pu. That isn't given as a value, since the f shell may be partly filled, and this calculation can't be relied on for which of its orbitals are filled.", "The remaining notes are on the crystal's structure and ground state.", "The crystal's relaxation moved far from the starting structure.", "The ground state's moments on plutonium are the spins alone, without the orbital moments that spin–orbit coupling brings. The real moments on plutonium, and their order, may be quite different, or they may vanish.", "The magnetic order is undecided, since the lowest states are too close to rank with confidence.", "The gap depends on the order: in r²SCAN+rVV10 and on the same k-points, another state, with opposed spins and no net moment, has a gap that is 0.08 eV wider."]}, "run_times": {"this_property": ["r²SCAN+rVV10 single point with electric field gradients (12 atoms, 210 k-points, spin-polarised): 2.0 min on 16 vCPUs (Intel Xeon)."]}}